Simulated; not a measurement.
{"formula": "CaNb(PO4)2", "space_group": "C2/m", "property": "orbital make-up of the electronic states", "method": {"name": "r²SCAN, with Löwdin's projections of the states", "program": "our DFT code", "known_error": "In our tests on 61 crystals, our DFT code and VASP agreed within 0.05 eV on a centre and 1 point on a share nine times in ten, but another choice of orbitals often changes a share by 10 to 60% of itself, and typically moves a centre by 0.1 eV, or by 0.3 for an early metal's d and 0.7 for a metal's p."}, "notes": ["Our DFT code projects the states on free atoms' orbitals, made orthogonal by Löwdin's method, and our own script averages over energy, so counts and shares are approximate.", "A shell's centre is the mean energy of the middle 80% of its filled states, over all its element's atoms, and its marks are the means around their 10% and 90% points. Its count includes its share of the bonds, so a formally empty shell has one too.", "What a shell has below the lowest energy that is counted, as in the 2s bands of N, O and F, is left out, so its count can be short.", "Energies are from the valence-band top, and states are counted down to −12 eV. A shell may have gaps between its marks, so its centre is a mean and needn't be a level. Weight in a distant band can pull a mark far out, and the centre too.", "The shares of the highest filled and the lowest empty state are means over any states that are degenerate with them. Those within 0.3 eV can differ, since a flatter band nearby can outweigh that state.", "The rest of the states lies in shells that aren't named, such as most elements' outer s, or in no orbital, as between the atoms. Most metals' empty p shells aren't projected on, so their neighbours' counts and shares take in part of that weight.", "The empty d shell of Ca is projected on for the shares, and not for the counts.", "The d shell of Ca is wide enough to take in part of the neighbours' states, so its weight in the filled states can be too high.", "The remaining notes are on the crystal's structure and ground state.", "r²SCAN can choose the wrong magnetic order, or give one to a crystal that really has none."], "caution": "The crystal's structure or ground state is in some doubt; see the notes after the results.", "values": {"filled_shells": {"Nb 4d": {"electrons_per_atom": 2.8, "centre_eV": -5.0, "lower_mark_eV": -9.9, "upper_mark_eV": 0.0}, "P 3p": {"electrons_per_atom": 1.0, "centre_eV": -7.74, "lower_mark_eV": -9.2, "upper_mark_eV": -4.9}, "O 2p": {"electrons_per_atom": 5.0, "centre_eV": -5.55, "lower_mark_eV": -9.0, "upper_mark_eV": -3.3}}, "shares_within_0.3_eV_of_the_valence_band_top_percent": {"Nb 4d": 78, "O 2p": 15, "P 3p": 1, "Ca 3d": 1, "the rest": 5}, "shares_within_0.3_eV_of_the_conduction_band_bottom_percent": {"Nb 4d": 74, "O 2p": 18, "P 3p": 2, "the rest": 5}, "shares_of_the_highest_filled_state_percent": {"Nb 4d": 77, "O 2p": 17, "P 3p": 2, "the rest": 4}, "shares_of_the_lowest_empty_state_percent": {"Nb 4d": 74, "O 2p": 14, "P 3p": 5, "the rest": 8}}, "structure": {"cell": {"a": 8.114, "b": 5.334, "c": 7.141, "beta": 91.82}, "sites": [["Ca", "2a", 0, 0, 0], ["Nb", "2c", 0, 0, 0.5], ["P", "4i", 0.3591, 0, 0.7352], ["O", "4i", 0.2369, 0, 0.563], ["O", "4i", 0.2766, 0, 0.9193], ["O", "8j", 0.0338, 0.26, 0.2833]], "relaxed_in": "r²SCAN", "starting_structure": "a calculated one from the Alexandria database"}, "ground_state": {"method": "r²SCAN", "program": "our DFT code", "energy_above_hull_meV_per_atom": 48, "magnetic_order": "antiferromagnetic"}, "notes_on_the_results": {"notes": ["The remaining notes are on the crystal's structure and ground state.", "Without a U, the gap in r²SCAN of a compound with moments on an open d shell can be several times too narrow."]}, "run_times": {"this_property": ["Our DFT code, r²SCAN single point with density of states, 2 runs (24 atoms, 96 k-points, 832-point k-mesh for the density of states, spin-polarised): 99 s to 1.8 min each on 16 vCPUs (AMD EPYC).", "Of these, the runs added for the analysis of the shells (methods run: r²SCAN) used 29 vCPU-minutes.", "Of these, the runs added for the analysis of the band edges (methods run: r²SCAN) used 26 vCPU-minutes.", "A calculation may also rest on runs that weren't added for it."]}}